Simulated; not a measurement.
{"formula": "Zn2TeSe", "space_group": "P-4m2", "property": "second-order optical susceptibility", "method": {"name": "r²SCAN perturbation theory to third order, for the electrons at low frequency with the ions held, on the structure from r²SCAN+rVV10", "program": "The DFT code, with our own scripts for the figures over directions", "known_error": "In our tests on CdTe, ZnGeP₂, GaAs and ZnO, whose gaps in r²SCAN are under 1.5 eV, the largest entries were 1.2, 1.2, 1.35 and 3.2 times those measured with infrared light (ZnO's by Zu et al., arXiv:2304.14532), and a smaller entry was far rougher."}, "notes": ["The response has local fields but no excitons, and keeps r²SCAN's own gap, which is about 1.5 eV on its k-mesh, though a mesh can miss the band edges.", "d is half of χ⁽²⁾, in Voigt's notation with x, y and z along a, b and c. Symmetry, and Kleinman's at low frequency, gives the entries that aren't listed, and all change sign in the inverted crystal.", "A powder's d is Kurtz and Perry's root mean square over orientations, which ignores phase matching. The largest d is a size, without its sign.", "A direction in square brackets is a lattice vector's.", "The values leave out spin–orbit coupling.", "The remaining notes are on the crystal's structure and ground state.", "The gap in r²SCAN+rVV10 is typically 20 to 30% too narrow, by our tests.", "With spin–orbit coupling a gap in r²SCAN+rVV10 is usually too narrow, so it needn't be nearer the real one than the gap without."], "caution": "The crystal's structure or ground state is in some doubt; see the notes after the results.", "structure": {"cell": {"a": 4.152, "c": 5.847}, "sites": [["Zn", "2g", 0, 0.5, 0.2686], ["Te", "1a", 0, 0, 0], ["Se", "1c", 0.5, 0.5, 0.5]], "relaxed_in": "r²SCAN+rVV10", "starting_structure": "an ordered model of a disordered alloy, made by putting other elements into a structure from the Materials Project or the Crystallography Open Database and relaxing it with the learned potential PET-OMat"}, "values": {"powder_d_pm_per_V": 29.3, "largest_d_with_pump_and_harmonic_polarised_alike_pm_per_V": 40.0, "light_polarised_for_that_d": "along [201]", "d_pm_per_V": {"d31": 34.6}, "refractive_indices_for_light_polarised": {"across c": 2.68, "along c": 2.679}, "miller_ratio_pm_per_V": 0.124}, "ground_state": {"method": "r²SCAN+rVV10", "program": "dft", "energy_above_hull_meV_per_atom": 25, "magnetic_order": "none"}, "notes_on_the_results": {"notes": ["Miller's ratio is the powder's d over the cube of the mean linear susceptibility. The run bounds its own numerical error at 0.05 pm/V in an entry of d.", "The remaining notes are on the crystal's structure and ground state.", "Another structure of this formula, one from Alexandria in space group I-42d, lies 11 meV per atom below the crystal."]}, "run_times": {"this_property": ["r²SCAN DFPT Raman tensors and χ⁽²⁾ with their ground state (4 atoms, 144 k-points, 968-point k-mesh for the density and further k-points of its own for the field's response): 2.1 min on 16 vCPUs (AMD EPYC)."]}}